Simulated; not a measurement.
{"material": "amorphous AlNdO₃ on 4H-SiC", "family": "amorphous insulators on GaN and silicon carbide", "design": {"channel": "4H-SiC", "host": "Al", "guest": "Nd", "share": 0.5, "nitrogen": 0}, "what": "one periodic stack of amorphous AlNdO₃ and 4H-SiC(0001), with two interfaces", "formula": "Al20Nd20C120H24O72Si120", "method": "Quenched from the melt with the learned potential PET-MAD, and partly relaxed in r²SCAN (our DFT code) with the channel's inner planes held. The barriers use this stack's line-up, HSE06 edges for the channel, and dielectric-dependent PBE0 edges for the vibrating glass. The channel is two mirrored halves, whose backs are capped with hydrogen and face each other across a gap.", "check_against_measurements": {"summary": "Barriers for holes were compared with 18 photoemission values from three groups, mostly of simple oxides on GaN. A change of insulator within one group's values was 0.63 eV off, against 1.03 eV for predicting no change, but among the metal oxides alone it was hardly better than predicting no change. Barriers for electrons failed the same check (1.6 eV off, no better than no change), and oxynitrides, the interface's own dipole and the other properties are unchecked.", "properties": {"barrier for holes": {"bar": "missed, with an error in a change of 0.63 eV, where 0.5 was allowed and predicting no change gives 1.03", "least_change_taken_as_resolved": "0.65 eV"}}, "failed": {"barrier for electrons": "an error in a change of 1.63 eV, against a bar of 0.50 and 1.60 for predicting no change"}}, "known_limit": "Against 12 measured cases on GaN and SiC, ten of this method's conduction edges were within about 0.8 eV, as often high as low. MgO's was about 3 eV too low, and that of an oxide of Al and Ti 1.5 eV too high. So a change in the barrier for electrons between insulators was no better than predicting none. Where our DFT code holds a lanthanide's 4f shell in the core, it uses pslibrary's PAW files with an added f projector. That projector was set by agreement with VASP, so a repeat in VASP isn't wholly independent.", "caveats": ["The learned potential treated Nd as La. DFT has Nd with its 4f shell in the core, so the edges leave out any 4f levels.", "By our own rule, a cell is partly crystallised if its cations' strongest Bragg peak is over half a perfect crystal's. Glassy ones have 0.15 to 0.4 of it, and some lie between.", "The hybrid's gaps of these glasses can miss those of real films by about 2 eV either way. Silica's is 9.9 eV against a measured 8.9 (Afanas'ev and Stesmans, 2000), and MgO's barriers on GaN are 2.3 eV for holes and 0.1 for electrons, against a measured 1.2 and 2.8 (Supardan and colleagues, 2019)."], "against_photoemission": "This very pair wasn't compared. In the check's Al₂O₃ on 4H-SiC, the insulator's conduction edge over the channel's valence edge is 0.82 eV below one group's measured value, and the barrier for holes is 0.71 eV above one group's measured value. In the check's Al₂Hf₂O₇ on 4H-SiC, the insulator's conduction edge over the channel's valence edge is 0.24 eV below one group's measured value, and the barrier for holes is 1.01 eV above one group's measured value. This design may miss by another amount.", "quench_ps": 13.8, "partly_crystallised": false, "strongest_bragg_peak_of_the_cations": 0.236, "barriers_ev": {"electrons": 0.577, "holes": 2.372}, "r2scan_gap_at_one_k_point_ev": 2.048, "largest_force_left_ev_angstrom": 1.066, "structure_from_learned_potential": {"lattice_angstrom": [[9.228, 5.328, 0.0], [-9.228, 5.328, 0.0], [0.0, 0.0, 45.943]], "sites_fractional": [["Si", 0.0058, 0.5066, 0.5974], ["Si", 0.1652, 0.835, 0.5957], ["Si", 0.0032, 0.0071, 0.5951], ["Si", 0.1718, 0.3379, 0.596], ["Si", 0.336, 0.6697, 0.5964], ["Si", 0.335, 0.1675, 0.5972], ["Si", 0.4982, 0.5008, 0.5958], ["Si", 0.6652, 0.8361, 0.5937], ["Si", 0.4956, 0.9994, 0.5953], ["Si", 0.669, 0.3367, 0.5982], ["Si", 0.833, 0.6716, 0.5966], ["Si", 0.8338, 0.1707, 0.5967], ["C", 0.1698, 0.6702, 0.5828], ["C", 0.332, 0.002, 0.5818], ["C", 0.1704, 0.1708, 0.583], ["C", 0.3346, 0.5034, 0.582], ["C", 0.4994, 0.8355, 0.582], ["C", 0.5022, 0.3349, 0.5838], ["C", 0.6659, 0.6676, 0.5824], ["C", 0.8345, 0.0048, 0.5822], ["C", 0.6661, 0.169, 0.5838], ["C", 0.8352, 0.504, 0.5844], ["C", 0.9987, 0.8363, 0.5827], ["C", 0.0021, 0.3364, 0.5836], ["Si", 0.1673, 0.6671, 0.5417], ["Si", 0.333, 0.0004, 0.5413], ["Si", 0.1675, 0.1673, 0.5416], ["Si", 0.3333, 0.5006, 0.5413], ["Si", 0.4993, 0.8334, 0.5411], ["Si", 0.5005, 0.3332, 0.5421], ["Si", 0.6665, 0.6664, 0.5413], ["Si", 0.8337, 0.0013, 0.5412], ["Si", 0.6665, 0.1674, 0.542], ["Si", 0.8335, 0.5007, 0.5423], ["Si", 0.9996, 0.8336, 0.5415], ["Si", 0.0004, 0.3339, 0.542], ["C", 0.1667, 0.5, 0.5281], ["C", 0.3333, 0.8333, 0.5281], ["C", 0.1667, 1.0, 0.5281], ["C", 0.3333, 0.3333, 0.5281], ["C", 0.5, 0.6667, 0.5281], ["C", 0.5, 0.1667, 0.5281], ["C", 0.6667, 0.5, 0.5281], ["C", 0.8333, 0.8333, 0.5281], ["C", 0.6667, 1.0, 0.5281], ["C", 0.8333, 0.3333, 0.5281], ["C", 0.0, 0.6667, 0.5281], ["C", 0.0, 0.1667, 0.5281], ["Si", 0.1667, 0.5, 0.4869], ["Si", 0.3333, 0.8333, 0.4869], ["Si", 0.1667, 1.0, 0.4869], ["Si", 0.3333, 0.3333, 0.4869], ["Si", 0.5, 0.6667, 0.4869], ["Si", 0.5, 0.1667, 0.4869], ["Si", 0.6667, 0.5, 0.4869], ["Si", 0.8333, 0.8333, 0.4869], ["Si", 0.6667, 1.0, 0.4869], ["Si", 0.8333, 0.3333, 0.4869], ["Si", 0.0, 0.6667, 0.4869], ["Si", 0.0, 0.1667, 0.4869], ["C", 0.1667, 0.6667, 0.4731], ["C", 0.3333, 0.0, 0.4731], ["C", 0.1667, 0.1667, 0.4731], ["C", 0.3333, 0.5, 0.4731], ["C", 0.5, 0.8333, 0.4731], ["C", 0.5, 0.3333, 0.4731], ["C", 0.6667, 0.6667, 0.4731], ["C", 0.8333, 0.0, 0.4731], ["C", 0.6667, 0.1667, 0.4731], ["C", 0.8333, 0.5, 0.4731], ["C", 0.0, 0.8333, 0.4731], ["C", 0.0, 0.3333, 0.4731], ["Si", 0.1667, 0.6667, 0.4321], ["Si", 0.3333, 0.0, 0.4321], ["Si", 0.1667, 0.1667, 0.4321], ["Si", 0.3333, 0.5, 0.4321], ["Si", 0.5, 0.8333, 0.4321], ["Si", 0.5, 0.3333, 0.4321], ["Si", 0.6667, 0.6667, 0.4321], ["Si", 0.8333, 0.0, 0.4321], ["Si", 0.6667, 0.1667, 0.4321], ["Si", 0.8333, 0.5, 0.4321], ["Si", 0.0, 0.8333, 0.4321], ["Si", 0.0, 0.3333, 0.4321], ["C", 1.0, 0.5, 0.4185], ["C", 0.1667, 0.8333, 0.4185], ["C", 0.0, 0.0, 0.4185], ["C", 0.1667, 0.3333, 0.4185], ["C", 0.3333, 0.6667, 0.4185], ["C", 0.3333, 0.1667, 0.4185], ["C", 0.5, 0.5, 0.4185], ["C", 0.6667, 0.8333, 0.4185], ["C", 0.5, 1.0, 0.4185], ["C", 0.6667, 0.3333, 0.4185], ["C", 0.8333, 0.6667, 0.4185], ["C", 0.8333, 0.1667, 0.4185], ["Si", 1.0, 0.5, 0.3773], ["Si", 0.1667, 0.8333, 0.3773], ["Si", 0.0, 0.0, 0.3773], ["Si", 0.1667, 0.3333, 0.3773], ["Si", 0.3333, 0.6667, 0.3773], ["Si", 0.3333, 0.1667, 0.3773], ["Si", 0.5, 0.5, 0.3773], ["Si", 0.6667, 0.8333, 0.3773], ["Si", 0.5, 1.0, 0.3773], ["Si", 0.6667, 0.3333, 0.3773], ["Si", 0.8333, 0.6667, 0.3773], ["Si", 0.8333, 0.1667, 0.3773], ["C", 0.1667, 0.6667, 0.3635], ["C", 0.3333, 0.0, 0.3635], ["C", 0.1667, 0.1667, 0.3635], ["C", 0.3333, 0.5, 0.3635], ["C", 0.5, 0.8333, 0.3635], ["C", 0.5, 0.3333, 0.3635], ["C", 0.6667, 0.6667, 0.3635], ["C", 0.8333, 0.0, 0.3635], ["C", 0.6667, 0.1667, 0.3635], ["C", 0.8333, 0.5, 0.3635], ["C", 0.0, 0.8333, 0.3635], ["C", 0.0, 0.3333, 0.3635], ["H", 0.1667, 0.6667, 0.3403], ["H", 0.3333, 0.0, 0.3403], ["H", 0.1667, 0.1667, 0.3403], ["H", 0.3333, 0.5, 0.3403], ["H", 0.5, 0.8333, 0.3403], ["H", 0.5, 0.3333, 0.3403], ["H", 0.6667, 0.6667, 0.3403], ["H", 0.8333, 0.0, 0.3403], ["H", 0.6667, 0.1667, 0.3403], ["H", 0.8333, 0.5, 0.3403], ["H", 0.0, 0.8333, 0.3403], ["H", 0.0, 0.3333, 0.3403], ["Si", 0.9982, 0.501, 0.0003], ["Si", 0.1647, 0.8335, 0.0001], ["Si", 0.0027, 0.998, 0.9987], ["Si", 0.1654, 0.3336, 0.0036], ["Si", 0.332, 0.666, 0.9997], ["Si", 0.3342, 0.1646, 0.9992], ["Si", 0.4956, 0.496, 0.0001], ["Si", 0.6636, 0.8311, 0.9981], ["Si", 0.4996, 0.9993, 0.001], ["Si", 0.6663, 0.3376, 0.9997], ["Si", 0.8365, 0.6676, 0.9992], ["Si", 0.8304, 0.1664, 0.9998], ["C", 0.1654, 0.6664, 0.0131], ["C", 0.333, 0.9993, 0.0137], ["C", 0.1674, 0.1652, 0.0135], ["C", 0.3327, 0.5012, 0.0145], ["C", 0.5, 0.8322, 0.0138], ["C", 0.4978, 0.3313, 0.0137], ["C", 0.6661, 0.666, 0.0122], ["C", 0.8329, 0.9987, 0.0114], ["C", 0.666, 0.1682, 0.0133], ["C", 0.8335, 0.5011, 0.0138], ["C", 0.9995, 0.8335, 0.0141], ["C", 0.9958, 0.3325, 0.0145], ["Si", 0.1664, 0.6667, 0.0546], ["Si", 0.3332, 0.0001, 0.0548], ["Si", 0.167, 0.1657, 0.0548], ["Si", 0.3338, 0.5008, 0.0553], ["Si", 0.5002, 0.8329, 0.0548], ["Si", 0.4994, 0.3326, 0.0547], ["Si", 0.6667, 0.6669, 0.0541], ["Si", 0.8331, 0.9994, 0.0541], ["Si", 0.6668, 0.1672, 0.0547], ["Si", 0.8334, 0.5004, 0.0548], ["Si", 0.9997, 0.8334, 0.0548], ["Si", 0.9985, 0.3332, 0.0553], ["C", 0.1667, 0.5, 0.0684], ["C", 0.3333, 0.8333, 0.0684], ["C", 0.1667, 1.0, 0.0684], ["C", 0.3333, 0.3333, 0.0684], ["C", 0.5, 0.6667, 0.0684], ["C", 0.5, 0.1667, 0.0684], ["C", 0.6667, 0.5, 0.0684], ["C", 0.8333, 0.8333, 0.0684], ["C", 0.6667, 1.0, 0.0684], ["C", 0.8333, 0.3333, 0.0684], ["C", 0.0, 0.6667, 0.0684], ["C", 0.0, 0.1667, 0.0684], ["Si", 0.1667, 0.5, 0.1096], ["Si", 0.3333, 0.8333, 0.1096], ["Si", 0.1667, 1.0, 0.1096], ["Si", 0.3333, 0.3333, 0.1096], ["Si", 0.5, 0.6667, 0.1096], ["Si", 0.5, 0.1667, 0.1096], ["Si", 0.6667, 0.5, 0.1096], ["Si", 0.8333, 0.8333, 0.1096], ["Si", 0.6667, 1.0, 0.1096], ["Si", 0.8333, 0.3333, 0.1096], ["Si", 0.0, 0.6667, 0.1096], ["Si", 0.0, 0.1667, 0.1096], ["C", 0.1667, 0.6667, 0.1233], ["C", 0.3333, 0.0, 0.1233], ["C", 0.1667, 0.1667, 0.1233], ["C", 0.3333, 0.5, 0.1233], ["C", 0.5, 0.8333, 0.1233], ["C", 0.5, 0.3333, 0.1233], ["C", 0.6667, 0.6667, 0.1233], ["C", 0.8333, 0.0, 0.1233], ["C", 0.6667, 0.1667, 0.1233], ["C", 0.8333, 0.5, 0.1233], ["C", 0.0, 0.8333, 0.1233], ["C", 0.0, 0.3333, 0.1233], ["Si", 0.1667, 0.6667, 0.1644], ["Si", 0.3333, 0.0, 0.1644], ["Si", 0.1667, 0.1667, 0.1644], ["Si", 0.3333, 0.5, 0.1644], ["Si", 0.5, 0.8333, 0.1644], ["Si", 0.5, 0.3333, 0.1644], ["Si", 0.6667, 0.6667, 0.1644], ["Si", 0.8333, 0.0, 0.1644], ["Si", 0.6667, 0.1667, 0.1644], ["Si", 0.8333, 0.5, 0.1644], ["Si", 0.0, 0.8333, 0.1644], ["Si", 0.0, 0.3333, 0.1644], ["C", 1.0, 0.5, 0.178], ["C", 0.1667, 0.8333, 0.178], ["C", 0.0, 0.0, 0.178], ["C", 0.1667, 0.3333, 0.178], ["C", 0.3333, 0.6667, 0.178], ["C", 0.3333, 0.1667, 0.178], ["C", 0.5, 0.5, 0.178], ["C", 0.6667, 0.8333, 0.178], ["C", 0.5, 1.0, 0.178], ["C", 0.6667, 0.3333, 0.178], ["C", 0.8333, 0.6667, 0.178], ["C", 0.8333, 0.1667, 0.178], ["Si", 1.0, 0.5, 0.2192], ["Si", 0.1667, 0.8333, 0.2192], ["Si", 0.0, 0.0, 0.2192], ["Si", 0.1667, 0.3333, 0.2192], ["Si", 0.3333, 0.6667, 0.2192], ["Si", 0.3333, 0.1667, 0.2192], ["Si", 0.5, 0.5, 0.2192], ["Si", 0.6667, 0.8333, 0.2192], ["Si", 0.5, 1.0, 0.2192], ["Si", 0.6667, 0.3333, 0.2192], ["Si", 0.8333, 0.6667, 0.2192], ["Si", 0.8333, 0.1667, 0.2192], ["C", 0.1667, 0.6667, 0.2329], ["C", 0.3333, 0.0, 0.2329], ["C", 0.1667, 0.1667, 0.2329], ["C", 0.3333, 0.5, 0.2329], ["C", 0.5, 0.8333, 0.2329], ["C", 0.5, 0.3333, 0.2329], ["C", 0.6667, 0.6667, 0.2329], ["C", 0.8333, 0.0, 0.2329], ["C", 0.6667, 0.1667, 0.2329], ["C", 0.8333, 0.5, 0.2329], ["C", 0.0, 0.8333, 0.2329], ["C", 0.0, 0.3333, 0.2329], ["H", 0.1667, 0.6667, 0.2562], ["H", 0.3333, 0.0, 0.2562], ["H", 0.1667, 0.1667, 0.2562], ["H", 0.3333, 0.5, 0.2562], ["H", 0.5, 0.8333, 0.2562], ["H", 0.5, 0.3333, 0.2562], ["H", 0.6667, 0.6667, 0.2562], ["H", 0.8333, 0.0, 0.2562], ["H", 0.6667, 0.1667, 0.2562], ["H", 0.8333, 0.5, 0.2562], ["H", 0.0, 0.8333, 0.2562], ["H", 0.0, 0.3333, 0.2562], ["Al", 0.7011, 0.013, 0.7419], ["O", 0.8264, 0.6928, 0.633], ["O", 0.3269, 0.5743, 0.8463], ["O", 0.1671, 0.8437, 0.6309], ["O", 0.1568, 0.0997, 0.9155], ["Al", 0.7509, 0.2546, 0.6573], ["Al", 0.6953, 0.4672, 0.8623], ["O", 0.0198, 0.996, 0.9631], ["O", 0.6527, 0.301, 0.8465], ["O", 0.8026, 0.8898, 0.6787], ["O", 0.9364, 0.6657, 0.7778], ["O", 0.1324, 0.492, 0.7449], ["Nd", 0.008, 0.2806, 0.7672], ["O", 0.3378, 0.2188, 0.8167], ["O", 0.6327, 0.109, 0.6781], ["Nd", 0.9036, 0.0258, 0.9183], ["Nd", 0.4959, 0.1375, 0.7171], ["O", 0.2639, 0.3341, 0.8755], ["O", 0.8108, 0.9315, 0.7388], ["O", 0.393, 0.7929, 0.8061], ["O", 0.4719, 0.1002, 0.8854], ["O", 0.4702, 0.5815, 0.6817], ["Nd", 0.2941, 0.3414, 0.93], ["Nd", 0.0212, 0.3414, 0.8704], ["O", 0.7682, 0.1843, 0.8895], ["Al", 0.3399, 0.5129, 0.6509], ["O", 0.0528, 0.6529, 0.692], ["O", 0.6804, 0.3415, 0.6346], ["O", 0.8542, 0.7958, 0.9016], ["O", 0.3507, 0.6663, 0.6323], ["O", 0.0679, 0.2057, 0.7193], ["Al", 0.1825, 0.9945, 0.9433], ["Nd", 0.0187, 0.2077, 0.6692], ["Al", 0.8343, 0.8567, 0.6436], ["O", 0.1929, 0.4752, 0.6773], ["Al", 0.9279, 0.5566, 0.8089], ["O", 0.6292, 0.0441, 0.8341], ["Nd", 0.7318, 0.7009, 0.7693], ["O", 0.0605, 0.9176, 0.829], ["O", 0.8319, 0.1786, 0.6328], ["Al", 0.0043, 0.3378, 0.9518], ["O", 0.623, 0.9794, 0.7764], ["Al", 0.8634, 0.8538, 0.711], ["O", 0.4874, 0.8836, 0.9129], ["O", 0.5391, 0.9129, 0.7213], ["Al", 0.4076, 0.5147, 0.8725], ["O", 0.648, 0.8298, 0.9614], ["O", 0.0553, 0.9311, 0.7067], ["Al", 0.5853, 0.8995, 0.8109], ["Al", 0.0602, 0.5257, 0.6688], ["Al", 0.2938, 0.1886, 0.7797], ["O", 0.5058, 0.9923, 0.9652], ["Al", 0.2753, 0.7016, 0.8366], ["O", 0.6618, 0.7861, 0.8132], ["Nd", 0.3202, 0.4394, 0.7227], ["O", 0.839, 0.5878, 0.8385], ["O", 0.2652, 0.335, 0.7715], ["O", 0.9991, 0.491, 0.9637], ["O", 0.3343, 0.1509, 0.6327], ["O", 0.8402, 0.1824, 0.963], ["Al", 0.3616, 0.9097, 0.8933], ["O", 0.72, 0.4633, 0.9003], ["Nd", 0.1611, 0.8678, 0.7921], ["Nd", 0.0085, 0.6576, 0.9219], ["Nd", 0.4389, 0.486, 0.8076], ["O", 0.6736, 0.8415, 0.6294], ["Nd", 0.6527, 0.5239, 0.6718], ["O", 0.7916, 0.6696, 0.7179], ["Nd", 0.3668, 0.7507, 0.7556], ["O", 0.4809, 0.4822, 0.9651], ["O", 0.0556, 0.5389, 0.8897], ["O", 0.2991, 0.8381, 0.8593], ["Nd", 0.5373, 0.8669, 0.6703], ["O", 0.3134, 0.9449, 0.6827], ["O", 0.113, 0.6324, 0.8168], ["O", 0.4516, 0.5708, 0.9078], ["O", 0.1916, 0.3478, 0.6317], ["O", 0.969, 0.0662, 0.8688], ["O", 0.0418, 0.2942, 0.9179], ["O", 0.5632, 0.5235, 0.8555], ["Nd", 0.6651, 0.6133, 0.9302], ["O", 0.9904, 0.0098, 0.6312], ["Nd", 0.2149, 0.0981, 0.864], ["O", 0.0183, 0.5182, 0.6322], ["Al", 0.3193, 0.99, 0.646], ["O", 0.472, 0.9832, 0.6308], ["O", 0.7845, 0.2055, 0.7408], ["Nd", 0.6265, 0.1912, 0.9291], ["O", 0.3202, 0.2144, 0.7148], ["O", 0.8475, 0.6674, 0.964], ["O", 0.618, 0.4583, 0.7854], ["O", 0.4851, 0.4965, 0.6314], ["O", 0.3412, 0.6762, 0.9642], ["Al", 0.4851, 0.8295, 0.9483], ["Al", 0.1442, 0.0955, 0.7275], ["O", 0.2119, 0.8963, 0.9123], ["Nd", 0.8827, 0.4861, 0.7304], ["O", 0.4129, 0.1272, 0.7677], ["Al", 0.6294, 0.1438, 0.8641], ["O", 0.4837, 0.6177, 0.7573], ["O", 0.1263, 0.0491, 0.7649], ["O", 0.22, 0.8381, 0.7391], ["O", 0.1526, 0.3392, 0.9684], ["O", 0.9056, 0.3591, 0.6798], ["O", 0.6664, 0.3475, 0.9646], ["Al", 0.1566, 0.8337, 0.7041], ["O", 0.3268, 0.151, 0.9629], ["Nd", 0.8401, 0.8216, 0.8508], ["Nd", 0.619, 0.2367, 0.7975], ["O", 0.6646, 0.3751, 0.7047], ["O", 0.1604, 0.8408, 0.9648], ["O", 0.8759, 0.3848, 0.793]]}, "structure_after_r2scan": {"lattice_angstrom": [[9.228, 5.328, 0.0], [-9.228, 5.328, 0.0], [0.0, 0.0, 45.943]], "sites_fractional": [["Si", 0.0049, 0.5035, 0.5978], ["Si", 0.164, 0.8323, 0.5962], ["Si", 0.0017, 0.0045, 0.5958], ["Si", 0.1708, 0.3345, 0.5961], ["Si", 0.3356, 0.6669, 0.5972], ["Si", 0.3342, 0.1645, 0.5977], ["Si", 0.498, 0.4983, 0.5962], ["Si", 0.6648, 0.8344, 0.5942], ["Si", 0.4946, 0.9963, 0.5958], ["Si", 0.6682, 0.3344, 0.5988], ["Si", 0.8317, 0.6685, 0.597], ["Si", 0.8325, 0.1684, 0.5971], ["C", 0.169, 0.6678, 0.5833], ["C", 0.3313, 0.9993, 0.582], ["C", 0.1691, 0.1675, 0.5832], ["C", 0.3339, 0.5011, 0.5823], ["C", 0.4987, 0.833, 0.5824], ["C", 0.5015, 0.3325, 0.5841], ["C", 0.6653, 0.6658, 0.5826], ["C", 0.8338, 0.003, 0.5825], ["C", 0.6649, 0.1667, 0.5841], ["C", 0.8346, 0.5016, 0.5847], ["C", 0.9978, 0.8342, 0.5832], ["C", 0.0012, 0.334, 0.5838], ["Si", 0.1674, 0.6667, 0.542], ["Si", 0.3329, 1.0, 0.5415], ["Si", 0.1672, 0.1666, 0.5418], ["Si", 0.3332, 0.5003, 0.5416], ["Si", 0.4991, 0.8329, 0.5414], ["Si", 0.5004, 0.3327, 0.5423], ["Si", 0.6663, 0.666, 0.5416], ["Si", 0.8336, 0.0011, 0.5415], ["Si", 0.6662, 0.1669, 0.5422], ["Si", 0.8334, 0.5004, 0.5425], ["Si", 0.9994, 0.8333, 0.5418], ["Si", 0.0003, 0.3335, 0.5422], ["C", 0.1667, 0.5, 0.5281], ["C", 0.3333, 0.8333, 0.5281], ["C", 0.1667, 1.0, 0.5281], ["C", 0.3333, 0.3333, 0.5281], ["C", 0.5, 0.6667, 0.5281], ["C", 0.5, 0.1667, 0.5281], ["C", 0.6667, 0.5, 0.5281], ["C", 0.8333, 0.8333, 0.5281], ["C", 0.6667, 1.0, 0.5281], ["C", 0.8333, 0.3333, 0.5281], ["C", 0.0, 0.6667, 0.5281], ["C", 0.0, 0.1667, 0.5281], ["Si", 0.1667, 0.5, 0.4869], ["Si", 0.3333, 0.8333, 0.4869], ["Si", 0.1667, 1.0, 0.4869], ["Si", 0.3333, 0.3333, 0.4869], ["Si", 0.5, 0.6667, 0.4869], ["Si", 0.5, 0.1667, 0.4869], ["Si", 0.6667, 0.5, 0.4869], ["Si", 0.8333, 0.8333, 0.4869], ["Si", 0.6667, 1.0, 0.4869], ["Si", 0.8333, 0.3333, 0.4869], ["Si", 0.0, 0.6667, 0.4869], ["Si", 0.0, 0.1667, 0.4869], ["C", 0.1667, 0.6667, 0.4731], ["C", 0.3333, 0.0, 0.4731], ["C", 0.1667, 0.1667, 0.4731], ["C", 0.3333, 0.5, 0.4731], ["C", 0.5, 0.8333, 0.4731], ["C", 0.5, 0.3333, 0.4731], ["C", 0.6667, 0.6667, 0.4731], ["C", 0.8333, 0.0, 0.4731], ["C", 0.6667, 0.1667, 0.4731], ["C", 0.8333, 0.5, 0.4731], ["C", 0.0, 0.8333, 0.4731], ["C", 0.0, 0.3333, 0.4731], ["Si", 0.1667, 0.6667, 0.4321], ["Si", 0.3333, 0.0, 0.4321], ["Si", 0.1667, 0.1667, 0.4321], ["Si", 0.3333, 0.5, 0.4321], ["Si", 0.5, 0.8333, 0.4321], ["Si", 0.5, 0.3333, 0.4321], ["Si", 0.6667, 0.6667, 0.4321], ["Si", 0.8333, 0.0, 0.4321], ["Si", 0.6667, 0.1667, 0.4321], ["Si", 0.8333, 0.5, 0.4321], ["Si", 0.0, 0.8333, 0.4321], ["Si", 0.0, 0.3333, 0.4321], ["C", 1.0, 0.5, 0.4185], ["C", 0.1667, 0.8333, 0.4185], ["C", 0.0, 0.0, 0.4185], ["C", 0.1667, 0.3333, 0.4185], ["C", 0.3333, 0.6667, 0.4185], ["C", 0.3333, 0.1667, 0.4185], ["C", 0.5, 0.5, 0.4185], ["C", 0.6667, 0.8333, 0.4185], ["C", 0.5, 1.0, 0.4185], ["C", 0.6667, 0.3333, 0.4185], ["C", 0.8333, 0.6667, 0.4185], ["C", 0.8333, 0.1667, 0.4185], ["Si", 1.0, 0.5, 0.3773], ["Si", 0.1667, 0.8333, 0.3773], ["Si", 0.0, 0.0, 0.3773], ["Si", 0.1667, 0.3333, 0.3773], ["Si", 0.3333, 0.6667, 0.3773], ["Si", 0.3333, 0.1667, 0.3773], ["Si", 0.5, 0.5, 0.3773], ["Si", 0.6667, 0.8333, 0.3773], ["Si", 0.5, 1.0, 0.3773], ["Si", 0.6667, 0.3333, 0.3773], ["Si", 0.8333, 0.6667, 0.3773], ["Si", 0.8333, 0.1667, 0.3773], ["C", 0.1667, 0.6667, 0.3635], ["C", 0.3333, 0.0, 0.3635], ["C", 0.1667, 0.1667, 0.3635], ["C", 0.3333, 0.5, 0.3635], ["C", 0.5, 0.8333, 0.3635], ["C", 0.5, 0.3333, 0.3635], ["C", 0.6667, 0.6667, 0.3635], ["C", 0.8333, 0.0, 0.3635], ["C", 0.6667, 0.1667, 0.3635], ["C", 0.8333, 0.5, 0.3635], ["C", 0.0, 0.8333, 0.3635], ["C", 0.0, 0.3333, 0.3635], ["H", 0.1667, 0.6667, 0.3403], ["H", 0.3333, 0.0, 0.3403], ["H", 0.1667, 0.1667, 0.3403], ["H", 0.3333, 0.5, 0.3403], ["H", 0.5, 0.8333, 0.3403], ["H", 0.5, 0.3333, 0.3403], ["H", 0.6667, 0.6667, 0.3403], ["H", 0.8333, 0.0, 0.3403], ["H", 0.6667, 0.1667, 0.3403], ["H", 0.8333, 0.5, 0.3403], ["H", 0.0, 0.8333, 0.3403], ["H", 0.0, 0.3333, 0.3403], ["Si", 0.9991, 0.4998, 0.001], ["Si", 0.1643, 0.8305, 0.0015], ["Si", 0.005, 0.9987, 0.9989], ["Si", 0.1647, 0.3376, 0.0015], ["Si", 0.3337, 0.6677, 0.9997], ["Si", 0.3348, 0.1643, 0.9993], ["Si", 0.4935, 0.4942, 0.9996], ["Si", 0.6673, 0.8322, 0.9982], ["Si", 0.5017, 0.0005, 0.0003], ["Si", 0.6663, 0.3371, 0.998], ["Si", 0.836, 0.6665, 0.9989], ["Si", 0.833, 0.171, 0.9981], ["C", 0.1666, 0.6655, 0.0139], ["C", 0.3337, 0.9986, 0.0136], ["C", 0.1687, 0.1689, 0.0127], ["C", 0.3324, 0.5015, 0.0141], ["C", 0.5026, 0.834, 0.0136], ["C", 0.499, 0.3311, 0.0133], ["C", 0.6658, 0.6648, 0.0118], ["C", 0.8355, 0.0017, 0.0107], ["C", 0.6673, 0.1694, 0.0125], ["C", 0.8327, 0.5001, 0.0134], ["C", 0.9989, 0.8326, 0.0144], ["C", 0.9967, 0.3323, 0.0144], ["Si", 0.1666, 0.6662, 0.0549], ["Si", 0.3337, 0.0001, 0.0547], ["Si", 0.1672, 0.1669, 0.0543], ["Si", 0.3334, 0.5005, 0.0548], ["Si", 0.5006, 0.8332, 0.0546], ["Si", 0.4998, 0.3325, 0.0544], ["Si", 0.6664, 0.6664, 0.0539], ["Si", 0.8336, 0.0003, 0.0537], ["Si", 0.6671, 0.1676, 0.0541], ["Si", 0.8328, 0.4998, 0.0545], ["Si", 0.9992, 0.8329, 0.0549], ["Si", 0.9987, 0.3327, 0.055], ["C", 0.1667, 0.5, 0.0684], ["C", 0.3333, 0.8333, 0.0684], ["C", 0.1667, 1.0, 0.0684], ["C", 0.3333, 0.3333, 0.0684], ["C", 0.5, 0.6667, 0.0684], ["C", 0.5, 0.1667, 0.0684], ["C", 0.6667, 0.5, 0.0684], ["C", 0.8333, 0.8333, 0.0684], ["C", 0.6667, 1.0, 0.0684], ["C", 0.8333, 0.3333, 0.0684], ["C", 0.0, 0.6667, 0.0684], ["C", 0.0, 0.1667, 0.0684], ["Si", 0.1667, 0.5, 0.1096], ["Si", 0.3333, 0.8333, 0.1096], ["Si", 0.1667, 1.0, 0.1096], ["Si", 0.3333, 0.3333, 0.1096], ["Si", 0.5, 0.6667, 0.1096], ["Si", 0.5, 0.1667, 0.1096], ["Si", 0.6667, 0.5, 0.1096], ["Si", 0.8333, 0.8333, 0.1096], ["Si", 0.6667, 1.0, 0.1096], ["Si", 0.8333, 0.3333, 0.1096], ["Si", 0.0, 0.6667, 0.1096], ["Si", 0.0, 0.1667, 0.1096], ["C", 0.1667, 0.6667, 0.1233], ["C", 0.3333, 0.0, 0.1233], ["C", 0.1667, 0.1667, 0.1233], ["C", 0.3333, 0.5, 0.1233], ["C", 0.5, 0.8333, 0.1233], ["C", 0.5, 0.3333, 0.1233], ["C", 0.6667, 0.6667, 0.1233], ["C", 0.8333, 0.0, 0.1233], ["C", 0.6667, 0.1667, 0.1233], ["C", 0.8333, 0.5, 0.1233], ["C", 0.0, 0.8333, 0.1233], ["C", 0.0, 0.3333, 0.1233], ["Si", 0.1667, 0.6667, 0.1644], ["Si", 0.3333, 0.0, 0.1644], ["Si", 0.1667, 0.1667, 0.1644], ["Si", 0.3333, 0.5, 0.1644], ["Si", 0.5, 0.8333, 0.1644], ["Si", 0.5, 0.3333, 0.1644], ["Si", 0.6667, 0.6667, 0.1644], ["Si", 0.8333, 0.0, 0.1644], ["Si", 0.6667, 0.1667, 0.1644], ["Si", 0.8333, 0.5, 0.1644], ["Si", 0.0, 0.8333, 0.1644], ["Si", 0.0, 0.3333, 0.1644], ["C", 1.0, 0.5, 0.178], ["C", 0.1667, 0.8333, 0.178], ["C", 0.0, 0.0, 0.178], ["C", 0.1667, 0.3333, 0.178], ["C", 0.3333, 0.6667, 0.178], ["C", 0.3333, 0.1667, 0.178], ["C", 0.5, 0.5, 0.178], ["C", 0.6667, 0.8333, 0.178], ["C", 0.5, 1.0, 0.178], ["C", 0.6667, 0.3333, 0.178], ["C", 0.8333, 0.6667, 0.178], ["C", 0.8333, 0.1667, 0.178], ["Si", 1.0, 0.5, 0.2192], ["Si", 0.1667, 0.8333, 0.2192], ["Si", 0.0, 0.0, 0.2192], ["Si", 0.1667, 0.3333, 0.2192], ["Si", 0.3333, 0.6667, 0.2192], ["Si", 0.3333, 0.1667, 0.2192], ["Si", 0.5, 0.5, 0.2192], ["Si", 0.6667, 0.8333, 0.2192], ["Si", 0.5, 1.0, 0.2192], ["Si", 0.6667, 0.3333, 0.2192], ["Si", 0.8333, 0.6667, 0.2192], ["Si", 0.8333, 0.1667, 0.2192], ["C", 0.1667, 0.6667, 0.2329], ["C", 0.3333, 0.0, 0.2329], ["C", 0.1667, 0.1667, 0.2329], ["C", 0.3333, 0.5, 0.2329], ["C", 0.5, 0.8333, 0.2329], ["C", 0.5, 0.3333, 0.2329], ["C", 0.6667, 0.6667, 0.2329], ["C", 0.8333, 0.0, 0.2329], ["C", 0.6667, 0.1667, 0.2329], ["C", 0.8333, 0.5, 0.2329], ["C", 0.0, 0.8333, 0.2329], ["C", 0.0, 0.3333, 0.2329], ["H", 0.1667, 0.6667, 0.2562], ["H", 0.3333, 0.0, 0.2562], ["H", 0.1667, 0.1667, 0.2562], ["H", 0.3333, 0.5, 0.2562], ["H", 0.5, 0.8333, 0.2562], ["H", 0.5, 0.3333, 0.2562], ["H", 0.6667, 0.6667, 0.2562], ["H", 0.8333, 0.0, 0.2562], ["H", 0.6667, 0.1667, 0.2562], ["H", 0.8333, 0.5, 0.2562], ["H", 0.0, 0.8333, 0.2562], ["H", 0.0, 0.3333, 0.2562], ["Al", 0.6894, 0.9876, 0.7417], ["O", 0.822, 0.6864, 0.6336], ["O", 0.2951, 0.5198, 0.8459], ["O", 0.1652, 0.8395, 0.6314], ["O", 0.1588, 0.0642, 0.9146], ["Al", 0.7458, 0.2486, 0.6584], ["Al", 0.6712, 0.4288, 0.8601], ["O", 0.0275, 0.9932, 0.9635], ["O", 0.6329, 0.2686, 0.8423], ["O", 0.7932, 0.8726, 0.6797], ["O", 0.9217, 0.6437, 0.7778], ["O", 0.1264, 0.4775, 0.7427], ["Nd", 0.0022, 0.2688, 0.7644], ["O", 0.3164, 0.2015, 0.817], ["O", 0.6309, 0.0984, 0.6785], ["Nd", 0.9036, 0.9802, 0.9213], ["Nd", 0.494, 0.125, 0.717], ["O", 0.2486, 0.2963, 0.8776], ["O", 0.8011, 0.9076, 0.74], ["O", 0.3928, 0.7433, 0.8063], ["O", 0.462, 0.0723, 0.8831], ["O", 0.4642, 0.5618, 0.6829], ["Nd", 0.2782, 0.3083, 0.9313], ["Nd", 0.0099, 0.2875, 0.8748], ["O", 0.762, 0.1659, 0.8856], ["Al", 0.3395, 0.5043, 0.6514], ["O", 0.0492, 0.6405, 0.6922], ["O", 0.6787, 0.3384, 0.6354], ["O", 0.8507, 0.7476, 0.9021], ["O", 0.3509, 0.661, 0.6333], ["O", 0.0598, 0.1868, 0.7175], ["Al", 0.1976, 0.9817, 0.9438], ["Nd", 0.0154, 0.2043, 0.668], ["Al", 0.8315, 0.8505, 0.6444], ["O", 0.1894, 0.462, 0.6776], ["Al", 0.9199, 0.5342, 0.8088], ["O", 0.6181, 0.0183, 0.8311], ["Nd", 0.7153, 0.6691, 0.7684], ["O", 0.0615, 0.889, 0.8308], ["O", 0.8298, 0.1755, 0.6334], ["Al", 0.0054, 0.349, 0.945], ["O", 0.5997, 0.9415, 0.7752], ["Al", 0.8586, 0.8376, 0.7117], ["O", 0.5094, 0.8818, 0.9129], ["O", 0.53, 0.8915, 0.72], ["Al", 0.3916, 0.4746, 0.8722], ["O", 0.6576, 0.8323, 0.9614], ["O", 0.0509, 0.9143, 0.7069], ["Al", 0.5825, 0.8688, 0.8101], ["Al", 0.0583, 0.5149, 0.669], ["Al", 0.2846, 0.1677, 0.7796], ["O", 0.5104, 0.995, 0.9644], ["Al", 0.266, 0.664, 0.8356], ["O", 0.6737, 0.7679, 0.8126], ["Nd", 0.3091, 0.4198, 0.7225], ["O", 0.8287, 0.5557, 0.8395], ["O", 0.2486, 0.3108, 0.7708], ["O", 0.0012, 0.4938, 0.9651], ["O", 0.3334, 0.1458, 0.6332], ["O", 0.8412, 0.195, 0.9614], ["Al", 0.3687, 0.8847, 0.8936], ["O", 0.6721, 0.4002, 0.8984], ["Nd", 0.1428, 0.8422, 0.7897], ["Nd", 0.0159, 0.6564, 0.9279], ["Nd", 0.4247, 0.459, 0.8065], ["O", 0.6736, 0.8406, 0.63], ["Nd", 0.6502, 0.5169, 0.6717], ["O", 0.7901, 0.6519, 0.7177], ["Nd", 0.3676, 0.7349, 0.7557], ["O", 0.4729, 0.4726, 0.9647], ["O", 0.0194, 0.4592, 0.9093], ["O", 0.2987, 0.7866, 0.8623], ["Nd", 0.5357, 0.8609, 0.6694], ["O", 0.3131, 0.9368, 0.6835], ["O", 0.1084, 0.6215, 0.8154], ["O", 0.4446, 0.5287, 0.9074], ["O", 0.1906, 0.3408, 0.6319], ["O", 0.9599, 0.0314, 0.8702], ["O", 0.0299, 0.23, 0.92], ["O", 0.5437, 0.4892, 0.8529], ["Nd", 0.6532, 0.5586, 0.9302], ["O", 0.9868, 0.0061, 0.6322], ["Nd", 0.2102, 0.0731, 0.8638], ["O", 0.0162, 0.5104, 0.6328], ["Al", 0.3173, 0.9843, 0.6466], ["O", 0.4693, 0.9767, 0.6313], ["O", 0.7638, 0.18, 0.7427], ["Nd", 0.6376, 0.1828, 0.9267], ["O", 0.3184, 0.201, 0.7158], ["O", 0.8449, 0.666, 0.9634], ["O", 0.6067, 0.4319, 0.7848], ["O", 0.4862, 0.4928, 0.6317], ["O", 0.3458, 0.6836, 0.9643], ["Al", 0.4959, 0.8313, 0.9488], ["Al", 0.1397, 0.0809, 0.7269], ["O", 0.2253, 0.8691, 0.915], ["Nd", 0.8811, 0.4794, 0.7287], ["O", 0.4066, 0.1065, 0.7682], ["Al", 0.6184, 0.1183, 0.8613], ["O", 0.4704, 0.5895, 0.7566], ["O", 0.1196, 0.027, 0.764], ["O", 0.2113, 0.8124, 0.7397], ["O", 0.1518, 0.352, 0.9661], ["O", 0.9038, 0.3491, 0.6806], ["O", 0.6631, 0.3454, 0.9624], ["Al", 0.1552, 0.8206, 0.7046], ["O", 0.3285, 0.1458, 0.9628], ["Nd", 0.8426, 0.7912, 0.8515], ["Nd", 0.6214, 0.2106, 0.7946], ["O", 0.6618, 0.3594, 0.7029], ["O", 0.1574, 0.8298, 0.9662], ["O", 0.8744, 0.3671, 0.7914]]}, "definitions": "The barrier for holes is the channel's valence edge less the insulator's, and that for electrons is the insulator's conduction edge less the channel's. By our own rule, the glass's valence edge passes over one filled level for every 20 anions, which in oxides usually puts it 0.2 to 0.7 eV under the highest, and with nitrogen can put it further. Its conduction edge passes over up to as many empty levels that are spread over fewer than ten atoms.", "run_times": ["r²SCAN and HSE06 on the channel's crystal in our DFT code (8 atoms): 8 s on 16 vCPUs (Intel Xeon).", "melt, quench and vibrations of the glass with PET-MAD, 6 runs (105 atoms): 1,451 to 5,442 s each on 4 vCPUs (AMD EPYC, Intel Xeon).", "r²SCAN relaxation of the glass in our DFT code, 6 runs (105 atoms): 212 to 627 s each on 16 vCPUs (AMD EPYC, Intel Xeon).", "levels of the glass in our DFT code, once with HSE06 and twice with dielectric-dependent PBE0, 6 runs (105 atoms): 181 to 451 s each on 16 vCPUs (AMD EPYC).", "melt and quench of the insulator on the channel with PET-MAD, 10 runs (280 atoms): 834 to 1,718 s each on 16 vCPUs (AMD EPYC).", "r²SCAN relaxation of the stack in our DFT code, 10 runs (376 atoms): 220 to 692 s each on 16 vCPUs (AMD EPYC, Intel Xeon)."]}